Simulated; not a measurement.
{"formula": "ReSi", "space_group": "P2_13", "property": "a structure, formation energy and energy above competing phases from up to four learned potentials", "method": {"name": "a look by learned potentials, starting from the crystal as relaxed in r²SCAN", "program": "UPET 0.3.1; MACE 0.3.16; ASE 3.30", "run_in": "the learned potential PET-MAD", "as_run": ["Learned potentials relaxed the crystal again, with its symmetry kept, so the structure and all values here come from their relaxations and not from DFT's. They give no moments and no gap. This is PET-MAD's structure."], "in_general": "Up to four learned potentials, and not DFT, relax the crystal, its elements and its likeliest competing phases: PET-MAD 1.6 and PET-OMATPES, which learned r²SCAN, and PET-OMat and MACE-MPA-0, which learned PBE. The first that suits it gives the values. None has dispersion or tells magnetic orders apart. For nine in ten dense, nonmagnetic crystals, volume was within 1% of r²SCAN's, and energy above competing phases within 25 meV per atom. ASE relaxes each structure, and our own scripts compare their energies. A gas is taken as a solid, with a fixed correction to r²SCAN's gas in the potentials that learned that functional."}, "notes": ["potential | learned from | space group | volume (Å³ per atom) | formation energy (eV per atom) | height above the lowest mixture (meV per atom)", "Fixed settings of the potentials' relaxations of a crystal and its competing phases, unless a run says otherwise: BFGS moves the atoms and the cell together, in steps of up to 0.15 Å, until the forces are under 0.003 eV/Å or ten energies in a row lie within 0.04 meV per atom. It stops after 300 steps, or fewer in a cell of over 20 atoms, and has then settled only if its energy moved by under 2 meV per atom in the last fifth of those steps."], "caution": "Some of these results are doubtful; see the notes after them.", "structure": {"cell": {"a": 4.768}, "sites": [["Re", "4a", 0.1157, 0.1157, 0.1157], ["Si", "4a", 0.4055, 0.4055, 0.4055]], "relaxed_in": "r²SCAN", "starting_structure": "a measured one from the Crystallography Open Database"}, "values": {"volume_in_a_learned_potential_at_its_own_relaxed_structure_in_Å³_per_atom": 13.62, "formation_energy_in_a_learned_potential_at_its_own_relaxed_structures_in_eV_per_atom": -0.285, "energy_above_competing_phases_in_a_learned_potential_at_its_own_relaxed_structures_in_meV_per_atom": 55}, "notes_on_the_results": {"notes": ["Learned potentials relaxed the crystal again, with its symmetry kept, so the structure and all values here come from their relaxations and not from DFT's. They give no moments and no gap. This is PET-MAD's structure.", "Relaxed ReSi: space group P2_13, 8 atoms in the primitive cell, 13.62 Å³ per atom, 13.06 g/cm³", "{\"group\": \"P2_13\", \"cell\": {\"a\": 4.777}, \"sites\": [[\"Re\", \"4a\", 0.1173, 0.1173, 0.1173], [\"Si\", \"4a\", 0.4066, 0.4066, 0.4066]]}", "Neighbours: Re has 7 Si (1 at 2.39, 3 at 2.49 and 3 at 2.70 Å) and 6 Re at 2.93 Å. Si has 7 Re (1 at 2.39, 3 at 2.49 and 3 at 2.70 Å). The shortest Si–Si distance is 2.96 Å.", "PET-MAD | r²SCAN | P2_13 | 13.62 | −0.285 | 55", "PET-OMATPES | r²SCAN | P2_13 | 13.61 | −0.284 | 49", "PET-OMat | PBE | P2_13 | 13.89 | −0.265 | 60", "MACE-MPA-0 | PBE | P2_13 | 13.97 | −0.318 | −34", "Each potential's energies are on its own scale. It relaxed the elements too, and the listed phases that were likeliest to compete: 2 compounds of other formulas. In PET-MAD the energy above these competing phases is 55 meV per atom, which is the height above the mixture.", "In each potential, the lowest mixture is 55% Re₄Si₇ (from the Materials Project, space group Cm) and 45% Re₂Si (from Alexandria, space group C2/m), by atoms.", "The two that learned PBE differ by over 40 meV per atom in a height, although their atoms are arranged alike, so at least one of them is far off here.", "Relaxing the crystal took 5 steps in PET-MAD, 4 steps in PET-OMATPES (from PET-MAD's result), 5 steps in PET-OMat and 6 steps in MACE-MPA-0."]}, "run_times": {"this_calculation": ["The learned potentials MACE-MPA-0, PET-MAD, PET-OMat and PET-OMATPES, relaxation in each, 7 runs: from 21 s (8 atoms) to 43 s (22 atoms) on 4 vCPUs, summing to 3.3 min."]}}